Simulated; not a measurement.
{"conductor": "Os2Al3 (Os2Al3 type)", "space_group": "I4/mmm (139)", "shape": "a free-standing (101) film with both faces ending in Al that, as cut, lies 0.59 Å above the next layer, of Al", "atoms_in_the_bare_cut's_repeat": "Al13Os8", "nominal_thickness_nm_at_r²SCAN's_lattice": 1.27, "series": ["The (101) films of Os2Al3 (Os2Al3 type) with both faces ending in Al that, as cut, lies 0.59 Å above the next layer, of Al", "Conductors' bare films of about 1.15 nm in thickness"], "about": "The ballistic conductance counts the channels that are open along the current, with the atoms at rest. It's the most that this perfect periodic structure could pass, with ideal contacts, and isn't a resistivity: a real line conducts far less once it's longer than a mean free path, and roughness can scatter its surface's states most.", "method": "Plane-wave PAW DFT in VASP, in r²SCAN, PBEsol and RPBE, at 450 eV, with the datasets Al and Os, about 15 Å of vacuum and no dipole correction. The structure is r²SCAN's, and in PBEsol and RPBE it's scaled evenly to that method's own bulk volume, without being relaxed again. The self-consistent run, which gives the work function, has a Gaussian smearing of 0.06 eV, and k-points that span 60 Å or more. In its fixed potential we took the bands and their slopes at 120 k-points in r²SCAN. Our own script then continued each level linearly across its cell of that mesh, found the chemical potential at 300 K, and averaged the number of open channels over the electrons' energies. The bulk's values are calculated likewise, along the same direction. The nominal thickness is that of a layer that holds the conductor's atoms at the bulk's mean volume for an atom. The excess energy is at 0 K, over as much of the bulk crystal as its atoms make, with the rest as Al metal. That is a lower bound, as the conductor may form a richer compound before it can stand beside that element. 1 fΩ m² is 10⁻¹⁵ Ω m², and one quantum is 77.5 µS.", "structure_found_by": "It's a flat cut through the crystal. It keeps r²SCAN's bulk lattice along its plane, in the shortest repeat. PBEsol relaxed all its atoms, both as cut and from a shaken start with no symmetry. The shaken one ended no lower, to within 7 meV, so r²SCAN then relaxed the other. Longer repeats and other packings weren't searched, so it needn't be the lowest form, and a real film might reconstruct or break up. r²SCAN's relaxation has 0.1 eV of smearing, and k-points that span 40 Å or more. With those it also tried a start with parallel moments and one with mixed signs. The cell is 0.034 eV lower with moments, so it was relaxed again with them, and the other methods start from those. Each method's final run also started from larger moments, whose state is taken, with no further relaxation, if it's over 3 meV lower. Another magnetic order may be lower still.", "tests": "Our sums gave free electrons' exact conductance within 1% in one, two and three dimensions, but they can miscount at a node or a small gap, usually upwards, unless the mesh there is very fine. Several metals' bulk conductances are within about 1% of those that a second code, our DFT code, gave by another method, and CoSi's and CuAl2's within 3%. A finer mesh moved most tested bulks' by at most about 1%. In seven films, of Cu, Ru, Mo, NiAl, MoP, CoSi and NbAs, a cutoff of 600 eV, 5 Å more vacuum, denser k-points or a finer mesh for the bands moved r²SCAN's conductance by at most 1.1%, its excess energy by 0.4% and its work function by 0.03 eV (0.7%). ", "lab_check": "The conductance hasn't been checked against measurements. The work functions missed our check, on 24 clean faces of ten elements, in films of 1.5 nm or more, against Derry, Kern and Worth's recommended values (as arXiv:1902.07811 quotes them). On average r²SCAN's were 0.28 eV (5.9%) off, PBEsol's 0.20 eV (4.2%) and RPBE's 0.41 eV (8.7%), mostly too low, where our mark was 5%. Their changes between faces were 38 to 43% off, against a mark of 35%, though about 89% had the right sign.", "doubts": ["Some of these results are doubtful; see the notes after them."], "results": {"r²SCAN": {"ballistic_conductance_along": {"[010]": {"in_quanta_of_2e2_over_h_per_nm_of_width": 6.63, "per_area_of_the_cross_section_per_fOhm_m2": 0.403, "the_bulk's_per_fOhm_m2": 0.534, "over_the_bulk's": 0.755, "quanta_with_the_chemical_potential_shifted_by_eV": {"-0.2": 7.64, "-0.1": 7.07, "+0.1": 7.5, "+0.2": 7.7}, "percent_in_the_up_spin": 54, "conductivity_over_the_bulk's_if_all_states_had_one_lifetime": 0.644}, "[1-1-1]": {"in_quanta_of_2e2_over_h_per_nm_of_width": 3.5, "per_area_of_the_cross_section_per_fOhm_m2": 0.213, "the_bulk's_per_fOhm_m2": 0.3, "over_the_bulk's": 0.709, "quanta_with_the_chemical_potential_shifted_by_eV": {"-0.2": 4.27, "-0.1": 4.1, "+0.1": 3.62, "+0.2": 3.49}, "percent_in_the_up_spin": 51, "conductivity_over_the_bulk's_if_all_states_had_one_lifetime": 0.542}}, "density_of_states_at_the_chemical_potential_per_eV_and_atom_of_the_conductor": 0.295, "the_bulk's_density_of_states": 0.296, "work_function_eV": 3.92, "excess_energy_eV_per_atom": 0.246, "excess_energy_per_nominal_surface_J_m2": 1.84, "moments_in_the_atoms'_spheres_muB": {"least": 0.0, "most": 0.37, "sum": 0.86}}, "PBEsol": {"lengths_scaled_by": 0.9995, "ballistic_conductance_along": {"[010]": {"in_quanta_of_2e2_over_h_per_nm_of_width": 9.58, "per_area_of_the_cross_section_per_fOhm_m2": 0.583, "the_bulk's_per_fOhm_m2": 0.558, "over_the_bulk's": 1.05, "quanta_with_the_chemical_potential_shifted_by_eV": {"-0.2": 7.75, "-0.1": 9.65, "+0.1": 8.01, "+0.2": 6.39}, "percent_in_the_up_spin": 47, "conductivity_over_the_bulk's_if_all_states_had_one_lifetime": 0.717}, "[1-1-1]": {"in_quanta_of_2e2_over_h_per_nm_of_width": 4.9, "per_area_of_the_cross_section_per_fOhm_m2": 0.298, "the_bulk's_per_fOhm_m2": 0.31, "over_the_bulk's": 0.961, "quanta_with_the_chemical_potential_shifted_by_eV": {"-0.2": 4.44, "-0.1": 5.16, "+0.1": 3.79, "+0.2": 3.24}, "percent_in_the_up_spin": 47, "conductivity_over_the_bulk's_if_all_states_had_one_lifetime": 0.665}}, "density_of_states_at_the_chemical_potential_per_eV_and_atom_of_the_conductor": 0.539, "the_bulk's_density_of_states": 0.339, "work_function_eV": 3.98, "excess_energy_eV_per_atom": 0.255, "excess_energy_per_nominal_surface_J_m2": 1.91, "moments_in_the_atoms'_spheres_muB": {"least": 0.0, "most": 0.15, "sum": 0.38}}, "RPBE": {"lengths_scaled_by": 1.0121, "ballistic_conductance_along": {"[010]": {"in_quanta_of_2e2_over_h_per_nm_of_width": 8.38, "per_area_of_the_cross_section_per_fOhm_m2": 0.504, "the_bulk's_per_fOhm_m2": 0.537, "over_the_bulk's": 0.938, "quanta_with_the_chemical_potential_shifted_by_eV": {"-0.2": 8.29, "-0.1": 8.61, "+0.1": 7.97, "+0.2": 6.48}, "percent_in_the_up_spin": 46, "conductivity_over_the_bulk's_if_all_states_had_one_lifetime": 0.694}, "[1-1-1]": {"in_quanta_of_2e2_over_h_per_nm_of_width": 4.52, "per_area_of_the_cross_section_per_fOhm_m2": 0.272, "the_bulk's_per_fOhm_m2": 0.299, "over_the_bulk's": 0.908, "quanta_with_the_chemical_potential_shifted_by_eV": {"-0.2": 4.53, "-0.1": 4.71, "+0.1": 3.76, "+0.2": 3.24}, "percent_in_the_up_spin": 46, "conductivity_over_the_bulk's_if_all_states_had_one_lifetime": 0.646}}, "density_of_states_at_the_chemical_potential_per_eV_and_atom_of_the_conductor": 0.473, "the_bulk's_density_of_states": 0.349, "work_function_eV": 3.85, "excess_energy_eV_per_atom": 0.216, "excess_energy_per_nominal_surface_J_m2": 1.58, "moments_in_the_atoms'_spheres_muB": {"least": 0.0, "most": 0.23, "sum": 0.58}}, "PBEsol+SOC": {"no_result": "It's magnetic in PBEsol, and we added spin–orbit coupling only where there are no moments."}}, "agreement_on_the_conductance_per_area": {"[010]": {"range_across_methods_as_percent_of_their_mean": 36, "it_is": "above the bulk's in some methods, and below it in others"}, "[1-1-1]": {"range_across_methods_as_percent_of_their_mean": 33, "it_is": "below the bulk's in every method"}}, "inside_the_film": {"about": "In r²SCAN. The shares of the conductance along [010] weigh each state by its projections on the atoms' spheres, which favour d orbitals.", "layers": 21, "spacings_of_the_top_layers_in_the_bulk_and_here_A": [[0.594, 0.305], [0.598, 0.596], [0.648, 0.535]], "percent_of_the_conductance_by_layer_from_the_top": [["Al", 0.9], ["Al", 1.7], ["Os", 14.1], ["Os", 7.9], ["Al", 0.9], ["Al", 0.5], ["Al", 1.2], ["Os", 11.2], ["Os", 10.3], ["Al", 1.2], ["Al", 0.4], ["Al", 1.2], ["Os", 10.3], ["Os", 11.1], ["Al", 1.2], ["Al", 0.5], ["Al", 0.9], ["Os", 7.9], ["Os", 14.1], ["Al", 1.7], ["Al", 0.9]]}, "structure_in_r²SCAN": {"repeat_A": [[3.1062, 0.0, 0.0], [1.5531, 7.2484, 0.0]], "currents'_directions": {"[010]": [1.0, 0.0, 0.0], "[1-1-1]": [0.21, 0.978, 0.0]}, "atoms_A": [["Al", 3.106, 2.515, 7.814], ["Al", 3.106, 5.549, 8.119], ["Os", 1.553, 0.796, 8.715], ["Os", 1.553, 3.896, 9.25], ["Al", 1.553, 6.524, 9.967], ["Al", 3.106, 2.002, 10.535], ["Al", 3.106, 4.699, 11.121], ["Os", 1.553, 0.182, 11.73], ["Os", 1.553, 3.134, 12.345], ["Al", 1.553, 5.869, 12.965], ["Al", 3.106, 1.331, 13.55], ["Al", 3.106, 4.042, 14.135], ["Os", 3.106, 6.776, 14.755], ["Os", 1.553, 2.48, 15.37], ["Al", 1.553, 5.212, 15.979], ["Al", 3.106, 0.66, 16.565], ["Al", 3.106, 3.387, 17.133], ["Os", 3.106, 6.015, 17.85], ["Os", 1.553, 1.867, 18.385], ["Al", 1.553, 4.362, 18.981], ["Al", 0.0, 0.147, 19.286]], "their_moments_muB": [0.0, 0.01, 0.36, 0.01, 0.0, 0.0, 0.0, 0.04, 0.01, 0.0, 0.0, 0.0, 0.01, 0.04, 0.0, 0.0, 0.0, 0.01, 0.36, 0.01, 0.0]}, "notes_on_the_results": {"doubts": ["It has moments in r²SCAN, unlike the bulk in these runs. r²SCAN tends to overestimate a metal's moments, so they may be too large or spurious.", "The methods differ by over half on the largest moment, which is part of their spread."]}, "run_times": ["r²SCAN relaxation of a bulk crystal, in VASP, 4 runs (1 to 5 atoms): 12 to 587 s each on 16 vCPUs (AMD EPYC, Intel Xeon).", "r²SCAN bands of a bulk crystal, in VASP (5 atoms): 2,963 s on 32 vCPUs (AMD EPYC).", "PBEsol relaxation of a bulk crystal, in VASP, 4 runs (1 to 5 atoms): 6 to 147 s each on 16 vCPUs (AMD EPYC).", "PBEsol bands of a bulk crystal, in VASP (5 atoms): 611 s on 32 vCPUs (AMD EPYC).", "RPBE relaxation of a bulk crystal, in VASP, 4 runs (1 to 5 atoms): 6 to 230 s each on 16 vCPUs (AMD EPYC).", "RPBE bands of a bulk crystal, in VASP (5 atoms): 566 s on 32 vCPUs (AMD EPYC).", "PBEsol bands with spin–orbit coupling of a bulk crystal, in VASP (5 atoms): 3,142 s on 32 vCPUs (Intel Xeon).", "PBEsol relaxation of a film, in VASP, 2 runs (21 atoms): 437 to 471 s each on 32 vCPUs (AMD EPYC).", "r²SCAN relaxation of a film, in VASP, 2 runs (21 atoms): 664 to 1,633 s each on 32 vCPUs (AMD EPYC).", "r²SCAN single point of a film, in VASP, 3 runs (21 atoms): 909 to 1,626 s each on 32 vCPUs (AMD EPYC).", "r²SCAN bands of a film, in VASP (21 atoms): 2,978 s on 32 vCPUs (Intel Xeon).", "r²SCAN single point of a bulk crystal, in VASP, 2 runs (1 to 5 atoms): 20 to 1,737 s each on 16 vCPUs (AMD EPYC, Intel Xeon).", "PBEsol bands of a film, in VASP (21 atoms): 1,920 s on 32 vCPUs (AMD EPYC).", "PBEsol single point of a film, in VASP (21 atoms): 579 s on 32 vCPUs (AMD EPYC).", "PBEsol single point of a bulk crystal, in VASP, 2 runs (1 to 5 atoms): 5 to 833 s each on 16 vCPUs (AMD EPYC).", "RPBE bands of a film, in VASP (21 atoms): 1,196 s on 32 vCPUs (Intel Xeon).", "RPBE single point of a film, in VASP (21 atoms): 441 s on 32 vCPUs (Intel Xeon).", "RPBE single point of a bulk crystal, in VASP, 2 runs (1 to 5 atoms): 37 to 1,026 s each on 16 vCPUs (AMD EPYC)."]}